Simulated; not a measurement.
{"formula": "Y3In2Te6", "space_group": "C2/m", "property": "electric field gradients and quadrupole couplings", "method": {"name": "r²SCAN+rVV10", "program": "dft", "known_error": "In our tests on 74 crystals, 83 quadrupole couplings of various elements lay typically 10% from the measured ones, and within 25% four times in five, though small ones can be far off."}, "notes": ["The gradients are for atoms at rest. Vzz is the tensor's principal value of largest size. A coupling is the size of eQVzz/h, for the isotope's tabulated quadrupole moment Q (Stone, IAEA, INDC(NDS)-0833, 2021). A site's number counts its element's sites in the structure's order.", "Spin–orbit coupling is left out, which can move the gradients at and beside In and Te. In our tests it moved some heavy elements' by next to nothing, and Bi's in Bi₂Se₃ by over half."], "caution": "Some of these results are doubtful; see the notes after them.", "values": {"sites": {"Y1": {"Vzz_1e21_V_per_m2": -3.14, "asymmetry": 0.12}, "Y2": {"Vzz_1e21_V_per_m2": 1.56, "asymmetry": 0.5}, "In": {"Vzz_1e21_V_per_m2": -0.14, "asymmetry": 0.54, "Vzz_axis": "towards a neighbouring Te", "isotope": "115In", "quadrupole_coupling_size_MHz": 2.69, "highest_NQR_line_MHz": 0.438}, "Te1": {"Vzz_1e21_V_per_m2": 14.5, "asymmetry": 0.9}, "Te2": {"Vzz_1e21_V_per_m2": 13.3, "asymmetry": 0.97}}}, "structure": {"cell": {"a": 7.527, "b": 13.041, "c": 8.002, "beta": 108.32}, "sites": [["Y", "2a", 0, 0, 0], ["Y", "4g", 0, 0.3327, 0], ["In", "4h", 0, 0.1668, 0.5], ["Te", "4i", 0.253, 0, 0.7669], ["Te", "8j", 0.244, 0.1677, 0.2353]], "relaxed_in": "r²SCAN+rVV10", "starting_structure": "a calculated one from the Alexandria database"}, "ground_state": {"method": "r²SCAN+rVV10", "program": "dft", "energy_above_hull_meV_per_atom": 59, "magnetic_order": "none"}, "notes_on_the_results": {"notes": ["At In, a coarser mesh of k-points changes the gradient by 11%.", "By Löwdin's projections, In's p orbital along the axis of Vzz holds 0.44 electrons, and the two across it 0.43 each on average. These counts move charge from anions to cations, so they compare only between sites with like neighbours, and to about 0.03 electron. In our tests an imbalance of under 0.2 electron followed the gradient poorly.", "At Y1, Y2, Te1 and Te2, a coarser mesh of k-points may change the gradient by up to a quarter, or by 0.04 × 10²¹ V/m² where it is small.", "Where the asymmetry is near 1, Vzz's sign and axis say little."]}, "run_times": {"this_property": ["r²SCAN+rVV10 single point with electric field gradients, 2 runs (11 atoms): 21 s (240 k-points) and 35 s (567 k-points) on 16 vCPUs (AMD EPYC).", "r²SCAN+rVV10 single point (11 atoms, 240 k-points): 24 s on 16 vCPUs (AMD EPYC).", "Together these used 21 vCPU-minutes."]}}